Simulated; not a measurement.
{"formula": "HfTaIr", "space_group": "Pmmn", "property": "electric field gradients and quadrupole couplings", "method": {"name": "r²SCAN", "program": "dft", "known_error": "These runs use's own PAW data, which differ from the ground state's."}, "notes": ["The gradients are for atoms at rest. Vzz is the tensor's principal value of largest size. A coupling is the size of eQVzz/h, for the isotope's tabulated quadrupole moment Q (Stone, IAEA, INDC(NDS)-0833, 2021).", "Spin–orbit coupling is left out, which can move the gradients at and beside Hf, Ta and Ir. In our tests it moved some heavy elements' by next to nothing, and Bi's in Bi₂Se₃ by over half."], "caution": "Some of these results are doubtful; see the notes after them.", "structure": {"origin_choice": 2, "cell": {"a": 3.221, "b": 4.436, "c": 7.62}, "sites": [["Hf", "2a", 0.25, 0.25, 0.1452], ["Ta", "2b", 0.25, 0.75, 0.4923], ["Ir", "2a", 0.25, 0.25, 0.7852]], "relaxed_in": "r²SCAN", "starting_structure": "a calculated one from the Alexandria database"}, "values": {"sites": {"Hf": {"Vzz_1e21_V_per_m2": -6.27, "asymmetry": 0.19, "isotope": "177Hf", "quadrupole_coupling_size_MHz": 511, "highest_NQR_line_MHz": 109}, "Ta": {"Vzz_1e21_V_per_m2": 13.6, "asymmetry": 0.23, "isotope": "181Ta", "quadrupole_coupling_size_MHz": 1044, "highest_NQR_line_MHz": 222}, "Ir": {"Vzz_1e21_V_per_m2": 28.7, "asymmetry": 0.35, "Vzz_axis": "along a", "isotope": "191Ir", "quadrupole_coupling_size_MHz": 567, "highest_NQR_line_MHz": 289}}}, "ground_state": {"method": "r²SCAN", "program": "dft", "energy_above_hull_meV_per_atom": 95, "magnetic_order": "none"}, "notes_on_the_results": {"notes": ["By Löwdin's projections in the DFT code, Ir's d orbitals hold 7.96 electrons, and dxy + dx²−y² − (dxz + dyz)/2 − dz² is +0.03, with z along the axis of Vzz. These counts move charge from anions to cations, so they compare only between sites with like neighbours, and to about 0.03 electron. A positive imbalance makes Vzz more positive, but uneven p orbitals, which aren't counted, often outweigh it.", "The gradient at Ir is less sure than the known error says.", "At Hf and Ta, a coarser mesh of k-points may change the gradient by up to a quarter, or by 0.04 × 10²¹ V/m² where it is small."]}, "run_times": {"this_property": ["r²SCAN single point with electric field gradients (6 atoms, 3,648 k-points): 3.8 min on 4 vCPUs (Intel Xeon).", "r²SCAN single point with electric field gradients on a coarser k-mesh as a check (6 atoms, 1,680 k-points): 1.9 min on 4 vCPUs (Intel Xeon).", "r²SCAN single point (6 atoms, 840 k-points): 48 s on 4 vCPUs (Intel Xeon).", "Together these used 26 vCPU-minutes."]}}